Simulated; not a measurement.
{"formula": "NiSO3·6H2O", "space_group": "R3", "property": "electric field gradients and quadrupole couplings", "method": {"name": "r²SCAN+U+rVV10 (U = 2.4 eV on Ni)", "program": "our DFT code", "known_error": "In our tests on 74 crystals, none a known magnet or with a U, 83 quadrupole couplings lay typically 10% from the measured ones, but small ones can be far off, and in four salts with nearly degenerate d orbitals Fe's Mössbauer splittings were mostly 1.6 to 3 times too large."}, "notes": ["The gradients are for atoms at rest. Vzz is the tensor's principal value of largest size. A coupling is the size of eQVzz/h, for the isotope's tabulated quadrupole moment Q (Stone, IAEA, INDC(NDS)-0833, 2021). A site's number counts its element's sites in the structure's order.", "The gradient at Ni is less sure than the known error says. In our repeats of gradients over 0.3 × 10²¹ V/m² that passed our other checks, our DFT code's and VASP's sizes differed by over a quarter at 17 of 48 sites of Ni and 12 of 44 of Ir, against 4% of all others.", "The gradients are those of the magnetic state, whose order, uneven filling of the orbitals or slight distortion can give a site a gradient or an asymmetry that the structure's symmetry forbids. Where it makes a site's atoms differ, the largest is given. An NQR line leaves out the hyperfine field of that order, which would split it.", "Our tests had no ²H. Where water or a CH₃, NH₃ or NH₄ group turns, a measured coupling is an average, and can be far smaller.", "The remaining notes are on the crystal's structure and ground state.", "In our tests on oxides of divalent Mn or Ni, the gap in r²SCAN with a U was mostly too narrow, by up to 1.8 eV.", "r²SCAN+U+rVV10 can choose the wrong magnetic order, or give one to a crystal that really has none."], "caution": "The crystal's structure or ground state is in some doubt; see the notes after the results.", "structure": {"cell": {"a": 8.67, "c": 9.063}, "sites": [["Ni", "3a", 0, 0, 0.0043], ["H", "9b", 0.0152, 0.5972, 0.7837], ["H", "9b", 0.0262, 0.8435, 0.2471], ["H", "9b", 0.0399, 0.4832, 0.5073], ["H", "9b", 0.134, 0.3665, 0.5042], ["S", "3a", 0, 0, 0.4996], ["O", "9b", 0.0008, 0.2023, 0.8882], ["O", "9b", 0.0525, 0.8715, 0.4276], ["O", "9b", 0.1431, 0.6701, 0.8088]], "relaxed_in": "r²SCAN+U+rVV10 (U = 2.4 eV on Ni)", "starting_structure": "a calculated one from the Open Quantum Materials Database"}, "values": {"sites": {"Ni": {"Vzz_1e21_V_per_m2": -0.063, "asymmetry": 0.0, "isotope": "61Ni", "quadrupole_coupling_size_MHz": 0.247, "highest_NQR_line_MHz": 0.124}, "H1": {"Vzz_1e21_V_per_m2": 3.05, "asymmetry": 0.13, "isotope": "2H", "quadrupole_coupling_size_MHz": 0.211, "highest_NQR_line_MHz": 0.165}, "H2": {"Vzz_1e21_V_per_m2": 2.81, "asymmetry": 0.14, "isotope": "2H", "quadrupole_coupling_size_MHz": 0.194, "highest_NQR_line_MHz": 0.152}, "H3": {"Vzz_1e21_V_per_m2": 3.43, "asymmetry": 0.14, "isotope": "2H", "quadrupole_coupling_size_MHz": 0.237, "highest_NQR_line_MHz": 0.186}, "H4": {"Vzz_1e21_V_per_m2": 3.3, "asymmetry": 0.14, "isotope": "2H", "quadrupole_coupling_size_MHz": 0.228, "highest_NQR_line_MHz": 0.179}, "S": {"Vzz_1e21_V_per_m2": -21.4, "asymmetry": 0.0, "isotope": "33S", "quadrupole_coupling_size_MHz": 35.8, "highest_NQR_line_MHz": 17.9}, "O1": {"Vzz_1e21_V_per_m2": -14.5, "asymmetry": 0.58, "Vzz_axis": "at 86° to the line to its nearest atom, an H", "isotope": "17O", "quadrupole_coupling_size_MHz": 8.97, "highest_NQR_line_MHz": 2.54}, "O2": {"Vzz_1e21_V_per_m2": 12.4, "asymmetry": 0.04, "Vzz_axis": "towards a neighbouring S", "isotope": "17O", "quadrupole_coupling_size_MHz": 7.68, "highest_NQR_line_MHz": 2.3}, "O3": {"Vzz_1e21_V_per_m2": -11.4, "asymmetry": 0.74, "Vzz_axis": "at 86° to the line to its nearest atom, an H", "isotope": "17O", "quadrupole_coupling_size_MHz": 7.04, "highest_NQR_line_MHz": 1.94}}}, "ground_state": {"method": "r²SCAN+U+rVV10", "program": "our DFT code", "energy_above_hull_meV_per_atom": 28, "magnetic_order": "ferromagnetic", "kind_of_order_is_decided_in_this_method": false}, "notes_on_the_results": {"notes": ["By Löwdin's projections, O1's p orbital along the axis of Vzz holds 1.96 electrons, and the two across it 1.58 each on average; O2's p orbital along the axis of Vzz holds 1.42 electrons, and the two across it 1.78 each on average; O3's p orbital along the axis of Vzz holds 1.89 electrons, and the two across it 1.60 each on average. These counts move charge from anions to cations, so they compare only between sites with like neighbours, and to about 0.03 electron. In our tests such counts followed large changes of a gradient, but not always those of about 10%.", "The remaining notes are on the crystal's structure and ground state.", "The magnetic order is undecided, since the lowest states are too close to rank with confidence."]}, "run_times": {"this_property": ["Our DFT code, r²SCAN+U+rVV10 single point with electric field gradients (23 atoms, 256 k-points, spin-polarised): 30 s on 16 vCPUs (AMD EPYC).", "Our DFT code, r²SCAN+U+rVV10 single point (23 atoms, 256 k-points, spin-polarised): 35 s on 16 vCPUs (AMD EPYC).", "Together these used 17 vCPU-minutes."]}}